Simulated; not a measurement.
{"formula": "LaPt2Si3", "space_group": "I4/mmm", "property": "plasma frequency and Fermi velocity", "method": {"name": "r²SCAN", "program": "The DFT code and BoltzTraP2 26.3.1", "known_error": "In our tests on 28 metals, its plasma frequencies missed the measured ones by 13% in the median and were mostly too high, most of all in the magnets Fe and FeSn, at 1.7 and 2.6 times the measured."}, "notes": ["BoltzTraP2 interpolated the bands from 1596 irreducible k-points. The sums over the Fermi surface are at 300 K, without spin–orbit coupling. The plasma frequency is Drude's, unscreened. All electrons are taken to have one mean free path λ, which isn't calculated. Correlations that make electrons heavier are left out."], "values": {"plasma_frequency_eV": 3.85, "rms_fermi_velocity_1e5_m_per_s": 4.27, "resistivity_times_mean_free_path_1e-16_ohm_m2": 15.3, "lowest_plasma_frequency_eV": 2.82, "highest_plasma_frequency_eV": 4.27, "resistivity_times_mean_free_path_along_best_axis_1e-16_ohm_m2": 12.8, "resistivity_times_mean_free_path_along_worst_axis_1e-16_ohm_m2": 25.1}, "structure": {"cell": {"a": 4.204, "c": 24.948}, "sites": [["La", "4e", 0, 0, 0.1481], ["Pt", "4d", 0, 0.5, 0.25], ["Pt", "4e", 0, 0, 0.4053], ["Si", "4e", 0, 0, 0.3047], ["Si", "8g", 0, 0.5, 0.0468]], "relaxed_in": "r²SCAN", "starting_structure": "a calculated one from the Alexandria database"}, "ground_state": {"method": "r²SCAN", "program": "dft", "energy_above_hull_meV_per_atom": 95, "magnetic_order": "none"}, "notes_on_the_results": {"notes": ["The plasma frequency is 4.27 eV in the ab plane and 2.82 along c, with a root mean square of 3.85. On their own k-mesh, these sums have 0.57 states per eV and atom at the Fermi level.", "The resistivity times λ is 12.8 × 10⁻¹⁶ Ω m² in the ab plane and 25.1 along c, with a harmonic mean of 15.3."]}, "run_times": {"this_property": ["r²SCAN single point with band energies (12 atoms, 200 k-points, bands at 45 k-points): 21 s on 4 vCPUs (Intel Xeon).", "r²SCAN single point with band energies, 9 runs (12 atoms, 200 k-points): from 10 s (bands at 106 k-points) to 24 s (bands at 798 k-points) on 16 vCPUs, summing to 2.1 min.", "BoltzTraP2, band interpolation and Boltzmann transport, 5 runs (12 atoms, 6 bands): from 3 s (45 irreducible k-points) to 18 s (1,596 irreducible k-points) on 4 vCPUs (AMD EPYC), summing to 36 s.", "Together these used 38 vCPU-minutes."]}}